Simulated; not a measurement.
{"material": "amorphous SiO₂/largely crystalline HfO₂ with an oxide layer of 50% Bi and 50% La", "family": "dipole layers between amorphous silica and largely crystalline hafnia", "design": {"dopant": "La", "codopant": "Bi", "share": 50}, "added_cations_1e14_per_cm2": {"Bi": 3.63, "La": 3.63}, "method": "Learned potentials made this structure. NEP89 quenched the two films, and PET-MAD relaxed them, and then, with every mass set to 25 u, melted the middle of the stack at 5000 K, held it at 3200 K for 4.5 ps, cooled it to 1400 K in 9 ps and then to 100 K, and relaxed it. r²SCAN at 500 eV (PAW, Γ point, dipole correction) then relaxed it for up to 12 steps, towards 0.12 eV/Å. Atoms tagged 0 stayed where the potentials put them, and those tagged 2 moved as one body. The undoped stacks' and crystalline oxides' values were calculated beforehand in the DFT code, with the same PAW files. A threshold shift is the vacuum step of a blank, which is the same stack with a layer of HfO₂, less this stack's.", "check_against_measurements": "This method missed its check: for six elements, differences between mean shifts were 0.32 V off, where 0.25 was allowed and predicting no change gives 0.44. That supports a large change's direction, and not its size. The other quantities are unchecked. No measured shift was compared for Bi.", "limits": "There is no silicon channel, gate metal or fixed charge, and the layer was put at the interface by hand. The potentials have no explicit long-range electrostatics. PET-MAD's energies favour large dipoles more than r²SCAN's do, so it probably exaggerates differences between layers. The slab's free faces can set its gap. The melt's height is fixed by an assumed volume for each oxide, which the added thickness mostly repeats.", "note": "This is one small glass. Its step scatters from glass to glass by 0.6 to 1.2 V, depending on the layer, so only the mean of many is a prediction. A state's shares are as the DFT code divides it among the atoms, and another division would give other shares.", "zero_of_the_shifts": "The blank only adds HfO₂ to HfO₂, which should shift nothing, yet its vacuum step lies 0.26 ± 0.05 V from that of the stack with no layer, for an unknown cause. So the zero of these shifts is unsure by about that much, and those from the blank were mostly more negative than the measured ones.", "threshold_shift_of_all_cells_V": {"mean": -0.727, "standard_error": 0.077, "cells": 128, "mean_from_the_stack_with_no_layer": -0.463}, "r2SCAN": {"vacuum_step_hafnia_less_silica_eV": -1.036, "slab_gap_eV": 3.672, "highest_filled_state_shares": {"O": 0.79, "Si": 0.01, "Hf": 0.01, "Bi": 0.16, "La": 0.02}, "lowest_empty_state_shares": {"O": 0.45, "Si": 0.03, "Hf": 0.03, "Bi": 0.46, "La": 0.02}, "threshold_shift_V": -0.793, "largest_force_left_eV_per_angstrom": 0.065, "dopants": {"Bi": {"effective_coordination_number": 3.82, "oxygen_bond_angstrom": 2.206, "share_of_its_oxygens_on_Si": 0.71, "share_of_its_oxygens_on_Hf": 0.35}, "La": {"effective_coordination_number": 5.77, "oxygen_bond_angstrom": 2.441, "share_of_its_oxygens_on_Si": 0.42, "share_of_its_oxygens_on_Hf": 0.58}}, "Si_O_Si_bridges": 40, "oxygens_on_one_Si": 15, "O_O_bonds": 0}, "structure_from_the_learned_potentials": {"cell_angstrom": [10.5, 10.5, 30.0], "elements": "O O Si O O Si O O O O Si Si O Si O O Si Si Si O Si O O O Si Si O O O O Si Si O O O O Si O O O O O Si O Si Si O Si O O O O Si O O O O O O O O Si O Si Si Si O O Si O O O O O Hf O O O O O O Hf Hf Hf Hf O Hf Hf O O O O O O O Hf O Hf O O O O O O Hf O Hf Hf O O Hf O Hf O O O O O Hf Hf Hf O O Hf O O O Hf O O O Hf Hf O O Hf O O O O Hf Hf O O Bi O O La Bi O O O La O O O O O O Bi La Bi O La", "tags": "10011100110111100111001010010100011010000001010000110001011001111111010121122121211112211111222221211221122211222122111111112222111221221211222211111111111111111111", "positions_angstrom": [[0.217, 4.828, 12.029], [4.109, 6.675, 7.594], [1.584, 4.051, 8.118], [9.484, 9.706, 12.394], [8.254, 4.568, 12.232], [1.642, 4.711, 11.327], [2.352, 7.379, 5.841], [8.678, 5.124, 7.735], [3.294, 1.776, 10.389], [8.862, 3.482, 9.844], [1.629, 8.667, 6.562], [9.433, 5.544, 12.73], [1.121, 8.482, 13.195], [2.062, 8.556, 9.722], [6.436, 3.722, 10.816], [1.655, 8.47, 8.188], [7.398, 9.168, 8.651], [2.669, 8.783, 13.708], [3.707, 2.765, 11.559], [2.574, 2.431, 14.777], [3.836, 0.393, 6.419], [2.869, 3.189, 7.65], [3.731, 8.109, 12.653], [0.127, 3.354, 7.953], [3.697, 6.937, 11.535], [7.943, 5.652, 6.371], [7.91, 9.407, 5.551], [0.724, 8.407, 10.627], [6.96, 10.434, 7.73], [3.182, 7.431, 10.088], [5.672, 6.67, 8.014], [6.789, 10.482, 6.11], [5.194, 10.15, 5.869], [2.819, 9.92, 10.03], [2.866, 10.358, 13.892], [5.534, 3.272, 6.776], [10.413, 8.457, 12.029], [0.074, 8.82, 6.074], [6.182, 8.06, 8.71], [6.534, 6.389, 6.683], [7.602, 4.289, 5.498], [2.514, 9.981, 6.167], [3.943, 3.288, 6.42], [5.409, 0.23, 10.259], [9.007, 8.393, 6.276], [1.491, 3.259, 13.884], [3.984, 0.674, 8.025], [2.973, 6.073, 6.588], [8.116, 2.613, 7.401], [3.692, 1.853, 5.666], [9.332, 4.19, 18.85], [1.606, 4.418, 9.754], [9.042, 3.619, 8.249], [3.614, 4.779, 5.766], [7.008, 1.477, 5.465], [5.175, 6.258, 11.374], [8.846, 6.849, 5.724], [2.528, 5.898, 11.957], [9.267, 5.628, 14.347], [8.65, 8.45, 7.875], [5.913, 5.393, 8.982], [3.959, 0.495, 9.642], [8.02, 1.858, 11.779], [7.958, 3.349, 11.185], [7.824, 0.983, 16.574], [5.445, 4.916, 10.458], [9.535, 7.086, 12.208], [4.057, 4.115, 10.712], [7.038, 2.917, 6.235], [7.948, 9.597, 10.084], [1.665, 5.462, 7.34], [9.278, 1.749, 16.411], [0.507, 5.969, 24.528], [5.097, 9.122, 16.967], [2.825, 4.219, 20.395], [8.147, 7.711, 22.52], [5.426, 0.715, 22.715], [4.227, 2.45, 16.752], [8.191, 2.459, 24.474], [4.116, 9.515, 20.885], [0.501, 2.47, 24.534], [5.411, 9.568, 19.278], [2.755, 7.704, 20.42], [0.139, 5.944, 18.94], [3.486, 7.802, 17.049], [0.5, 9.472, 24.535], [6.899, 4.21, 24.101], [5.604, 5.755, 18.763], [9.347, 9.416, 20.843], [7.581, 0.338, 15.084], [4.218, 7.743, 19.024], [6.715, 7.867, 18.634], [8.147, 4.208, 22.516], [8.191, 9.456, 24.48], [5.426, 4.215, 22.711], [1.649, 7.721, 24.106], [0.176, 0.717, 22.718], [2.686, 0.746, 20.292], [2.897, 7.726, 22.519], [4.029, 2.469, 20.705], [9.392, 0.941, 19.022], [8.147, 0.707, 22.522], [5.426, 7.718, 22.713], [9.053, 2.518, 20.899], [5.218, 2.344, 18.533], [0.174, 7.72, 22.719], [4.311, 2.466, 23.0], [6.897, 7.711, 24.104], [6.848, 6.065, 20.4], [4.059, 5.879, 20.865], [1.647, 0.72, 24.109], [8.196, 5.955, 24.474], [9.562, 2.464, 23.003], [1.453, 2.496, 20.829], [5.75, 2.463, 24.528], [2.942, 9.472, 24.479], [6.858, 9.33, 20.667], [1.561, 6.066, 20.391], [8.027, 4.357, 20.443], [8.091, 7.726, 20.333], [0.144, 2.502, 19.354], [1.71, 7.437, 18.021], [4.053, 0.564, 18.784], [8.101, 0.54, 20.465], [2.898, 4.218, 22.515], [2.947, 5.97, 24.47], [2.945, 2.473, 24.477], [9.564, 5.964, 23.002], [1.686, 9.392, 20.132], [10.117, 8.922, 15.944], [4.248, 6.069, 16.91], [9.56, 9.467, 23.006], [6.896, 0.71, 24.106], [6.817, 2.158, 17.08], [5.754, 5.964, 24.525], [4.314, 5.967, 22.997], [9.379, 5.943, 20.814], [0.176, 4.215, 22.717], [9.435, 7.565, 18.79], [6.916, 5.536, 17.284], [1.652, 4.218, 24.104], [4.31, 9.467, 23.004], [5.749, 9.463, 24.532], [2.897, 0.724, 22.522], [7.005, 10.487, 11.668], [1.428, 4.103, 18.738], [4.608, 2.252, 12.759], [0.103, 9.597, 18.276], [4.309, 1.278, 14.733], [2.211, 3.344, 12.224], [7.779, 10.122, 17.554], [6.48, 3.812, 19.331], [9.899, 0.376, 14.385], [2.783, 8.051, 15.159], [1.446, 1.139, 18.643], [1.566, 4.691, 14.604], [0.129, 2.47, 13.774], [10.378, 5.578, 16.924], [4.101, 4.226, 18.746], [0.368, 6.92, 15.338], [2.742, 4.146, 16.693], [7.102, 8.353, 16.615], [6.397, 0.983, 19.532], [8.489, 4.177, 16.473]]}, "structure_after_r2SCAN": {"cell_angstrom": [10.5, 10.5, 30.0], "elements": "O O Si O O Si O O O O Si Si O Si O O Si Si Si O Si O O O Si Si O O O O Si Si O O O O Si O O O O O Si O Si Si O Si O O O O Si O O O O O O O O Si O Si Si Si O O Si O O O O O Hf O O O O O O Hf Hf Hf Hf O Hf Hf O O O O O O O Hf O Hf O O O O O O Hf O Hf Hf O O Hf O Hf O O O O O Hf Hf Hf O O Hf O O O Hf O O O Hf Hf O O Hf O O O O Hf Hf O O Bi O O La Bi O O O La O O O O O O Bi La Bi O La", "tags": "10011100110111100111001010010100011010000001010000110001011001111111010121122121211112211111222221211221122211222122111111112222111221221211222211111111111111111111", "positions_angstrom": [[0.338, 4.806, 11.966], [4.109, 6.675, 7.594], [1.584, 4.051, 8.118], [9.556, 9.622, 12.371], [8.384, 4.443, 12.302], [1.774, 4.689, 11.299], [2.352, 7.379, 5.841], [8.678, 5.124, 7.735], [3.433, 1.795, 10.339], [8.872, 3.486, 9.84], [1.629, 8.667, 6.562], [9.557, 5.465, 12.698], [1.145, 8.285, 13.145], [2.068, 8.565, 9.712], [6.499, 3.789, 10.877], [1.655, 8.47, 8.188], [7.398, 9.168, 8.651], [2.675, 8.724, 13.623], [3.828, 2.745, 11.537], [2.699, 2.293, 14.692], [3.836, 0.393, 6.419], [2.869, 3.189, 7.65], [3.771, 8.206, 12.529], [0.127, 3.354, 7.953], [3.754, 6.981, 11.47], [7.943, 5.652, 6.371], [7.91, 9.407, 5.551], [0.734, 8.321, 10.591], [6.96, 10.434, 7.73], [3.227, 7.468, 10.032], [5.672, 6.67, 8.014], [6.789, 10.482, 6.11], [5.194, 10.15, 5.869], [2.747, 9.969, 10.035], [2.593, 10.31, 13.85], [5.534, 3.272, 6.776], [10.418, 8.336, 11.984], [0.074, 8.82, 6.074], [6.182, 8.06, 8.71], [6.534, 6.389, 6.683], [7.602, 4.289, 5.498], [2.514, 9.981, 6.167], [3.943, 3.288, 6.42], [5.397, 0.063, 10.278], [9.007, 8.393, 6.276], [1.652, 3.19, 13.82], [3.984, 0.674, 8.025], [2.973, 6.073, 6.588], [8.116, 2.613, 7.401], [3.692, 1.853, 5.666], [9.89, 3.766, 18.582], [1.686, 4.412, 9.731], [9.042, 3.619, 8.249], [3.614, 4.779, 5.766], [7.008, 1.477, 5.465], [5.236, 6.314, 11.352], [8.846, 6.849, 5.724], [2.621, 5.914, 11.918], [9.546, 5.546, 14.312], [8.65, 8.45, 7.875], [5.913, 5.393, 8.982], [3.983, 0.445, 9.638], [8.017, 1.807, 11.718], [8.001, 3.315, 11.192], [8.156, 0.581, 16.414], [5.498, 4.95, 10.475], [9.506, 6.992, 12.123], [4.121, 4.138, 10.738], [7.038, 2.917, 6.235], [7.979, 9.586, 10.076], [1.665, 5.462, 7.34], [9.601, 1.33, 16.189], [1.135, 5.585, 24.218], [5.638, 8.775, 16.631], [3.407, 3.87, 20.101], [8.775, 7.327, 22.209], [6.054, 0.331, 22.404], [4.582, 2.17, 16.476], [8.819, 2.075, 24.164], [4.753, 9.144, 20.559], [1.129, 2.086, 24.223], [6.056, 9.234, 18.886], [3.398, 7.318, 20.134], [0.696, 5.536, 18.712], [4.042, 7.513, 16.74], [1.128, 9.088, 24.224], [7.527, 3.826, 23.791], [6.208, 5.461, 18.492], [9.946, 9.045, 20.504], [7.927, -0.224, 15.007], [4.801, 7.373, 18.685], [7.283, 7.452, 18.303], [8.775, 3.824, 22.206], [8.819, 9.072, 24.17], [6.054, 3.831, 22.401], [2.277, 7.337, 23.795], [0.804, 0.333, 22.407], [3.306, 0.34, 19.996], [3.525, 7.342, 22.208], [4.624, 2.113, 20.339], [9.944, 0.583, 18.707], [8.775, 0.323, 22.211], [6.054, 7.334, 22.403], [9.667, 2.127, 20.613], [5.702, 2.037, 18.306], [0.802, 7.336, 22.408], [4.939, 2.082, 22.69], [7.525, 7.327, 23.794], [7.458, 5.688, 20.114], [4.68, 5.521, 20.569], [2.275, 0.336, 23.798], [8.824, 5.571, 24.164], [10.19, 2.08, 22.693], [2.065, 2.102, 20.564], [6.378, 2.079, 24.218], [3.57, 9.088, 24.169], [7.456, 8.967, 20.322], [2.176, 5.693, 20.117], [8.596, 3.954, 20.146], [8.656, 7.35, 20.019], [0.738, 2.106, 19.107], [2.256, 7.009, 17.711], [4.635, 0.192, 18.443], [8.657, 0.182, 20.155], [3.526, 3.834, 22.205], [3.575, 5.586, 24.159], [3.573, 2.089, 24.167], [10.192, 5.58, 22.692], [2.308, 8.992, 19.888], [10.334, 8.644, 15.877], [4.767, 5.808, 16.428], [10.188, 9.083, 22.696], [7.524, 0.326, 23.796], [7.17, 1.797, 16.805], [6.382, 5.58, 24.215], [4.942, 5.583, 22.687], [9.978, 5.535, 20.521], [0.804, 3.831, 22.407], [10.001, 7.148, 18.508], [7.424, 5.104, 16.995], [2.28, 3.834, 23.793], [4.938, 9.083, 22.694], [6.377, 9.079, 24.222], [3.525, 0.34, 22.212], [7.052, 10.432, 11.683], [1.984, 3.72, 18.499], [4.724, 2.211, 12.729], [0.672, 9.192, 18.15], [4.39, 1.051, 14.628], [2.31, 3.286, 12.167], [8.027, 9.806, 17.497], [7.009, 3.456, 19.091], [10.394, 0.153, 14.296], [3.027, 8.004, 15.025], [2.022, 0.722, 18.397], [1.912, 4.644, 14.428], [0.23, 2.501, 13.821], [10.925, 5.122, 16.711], [4.645, 3.971, 18.43], [0.756, 6.652, 15.276], [3.213, 4.026, 16.454], [7.716, 8.105, 16.228], [6.915, 0.719, 19.36], [8.985, 3.782, 16.177]]}, "run_times": ["melt and quench of 2 cells with the learned potential PET-MAD, 64 runs (164 atoms): 2,328 to 7,603 s each on 4 vCPUs (AMD EPYC, Intel Xeon).", "r²SCAN relaxation, 128 runs (164 atoms): 131 to 1,027 s each on 16 vCPUs (AMD EPYC, Intel Xeon).", "HSE06 single point, 4 runs (164 atoms): 417 to 1,067 s each on 16 vCPUs (AMD EPYC, Intel Xeon)."]}